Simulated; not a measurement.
{"formula": "C14H18N4", "space_group": "Pc", "property": "Bader charges", "method": {"name": "r²SCAN+rVV10, with Bader's analysis of the density", "program": "our DFT code", "known_error": "In our tests on over 100 crystals, our DFT code's and VASP's mean charges of an element differed by 0.01 e in the median, and by about 0.3 e at most, in perchlorates, where our DFT code's match a calculation with all the electrons."}, "notes": ["Sites are numbered by element in the order of the structure's list, and are given only where an element's atoms differ by 0.05 e or more.", "A Bader charge is not an oxidation state: in a salt it's usually smaller, and in an alloy it also counts how the atoms share the space.", "Our own script averages the atoms' charges, and gives any maximum of the density on a bond between two like atoms of a non-metal or metalloid to those atoms.", "The remaining notes are on the crystal's structure and ground state.", "In a crystal of molecules, the gap in r²SCAN+rVV10 was typically 35 to 45% narrower than by G₀W₀ in our tests."], "structure": {"cell": {"a": 7.336, "b": 6.477, "c": 13.686, "beta": 110.19}, "sites": [["C", "2a", 0, 0.0209, 0], ["C", "2a", 0.0529, 0.2519, 0.6478], ["C", "2a", 0.0689, 0.0608, 0.6042], ["C", "2a", 0.0687, 0.2215, 0.0081], ["C", "2a", 0.143, 0.2807, 0.7541], ["C", "2a", 0.1775, 0.0987, 0.17], ["C", "2a", 0.2501, 0.1212, 0.8177], ["C", "2a", 0.2683, 0.0704, 0.2768], ["C", "2a", 0.4302, 0.3474, 0.5226], ["C", "2a", 0.5902, 0.3371, 0.7085], ["C", "2a", 0.6275, 0.369, 0.112], ["C", "2a", 0.6466, 0.465, 0.8069], ["C", "2a", 0.6978, 0.2388, 0.2102], ["C", "2a", 0.8962, 0.0791, 0.4028], ["H", "2a", 0.0509, 0.3351, 0.9477], ["H", "2a", 0.128, 0.4285, 0.788], ["H", "2a", 0.2724, 0.3887, 0.1282], ["H", "2a", 0.3185, 0.1464, 0.9007], ["H", "2a", 0.3509, 0.1929, 0.3263], ["H", "2a", 0.3289, 0.2278, 0.5276], ["H", "2a", 0.3552, 0.4486, 0.4571], ["H", "2a", 0.489, 0.2164, 0.7123], ["H", "2a", 0.5138, 0.4737, 0.3167], ["H", "2a", 0.5536, 0.275, 0.5071], ["H", "2a", 0.5524, 0.2683, 0.0462], ["H", "2a", 0.5795, 0.1412, 0.2168], ["H", "2a", 0.7202, 0.2637, 0.7007], ["H", "2a", 0.7208, 0.3709, 0.8753], ["H", "2a", 0.7531, 0.4356, 0.0968], ["H", "2a", 0.8119, 0.1368, 0.2037], ["H", "2a", 0.8659, -0.0178, 0.3338], ["H", "2a", 0.9726, 0.3749, 0.598], ["N", "2a", 0.1725, 0.2693, 0.1094], ["N", "2a", 0.4941, 0.468, 0.6184], ["N", "2a", 0.7766, 0.3676, 0.3025], ["N", "2a", 0.8542, 0.2734, 0.3979]], "relaxed_in": "r²SCAN+rVV10", "starting_structure": "a measured one from the Crystallography Open Database"}, "values": {"mean_charges_e": {"C": 0.21, "H": 0.06, "N": -1.0}, "charges_of_unlike_sites_e": {"C1": 0.01, "C2": -0.04, "C3": -0.04, "C4": 0.38, "C5": -0.06, "C6": 0.39, "C7": -0.04, "C8": -0.03, "C9": 0.31, "C10": 0.34, "C11": 0.35, "C12": 0.36, "C13": 0.33, "C14": 0.64, "H1": 0.1, "H2": 0.04, "H3": 0.51, "H4": 0.03, "H5": 0.05, "H6": 0.05, "H7": 0.01, "H8": 0.04, "H9": -0.01, "H10": 0.01, "H11": 0.02, "H12": 0.02, "H13": 0.01, "H14": 0.05, "H15": 0.02, "H16": 0.04, "H17": 0.04, "H18": 0.07, "N1": -1.36, "N2": -1.1, "N3": -0.73, "N4": -0.83}, "mean_basin_volumes_Å3": {"C": 9.5, "H": 6.4, "N": 12.7}}, "ground_state": {"method": "r²SCAN+rVV10", "program": "our DFT code", "energy_above_hull_meV_per_atom": 186, "magnetic_order": "none"}, "notes_on_the_results": {"notes": ["The remaining notes are on the crystal's structure and ground state.", "Its volume ends 6% smaller than in the measured structure from which it began. The calculation leaves out thermal and zero-point expansion."]}, "run_times": {"this_property": ["Our DFT code, r²SCAN+rVV10 single point with Bader charges (72 atoms, 60 k-points): 42 s on 16 vCPUs (Intel Xeon)."]}}